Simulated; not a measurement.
{"formula": "C8H6N2O", "space_group": "P2_1/c", "property": "effective masses", "method": {"name": "r²SCAN+rVV10 without spin–orbit coupling or phonons, as the bare bands' conductivity masses, averaged over each edge's carriers at 300 K", "program": "The DFT code and BoltzTraP2 26.3.1"}, "notes": ["A carrier's mass is the harmonic mean over directions.", "The distance to the next band is the least at one k-point, among the states within 0.1 eV of the edge.", "A density-of-states mass gives the effective density of states at 300 K, and can lie under the conductivity mass where a band isn't parabolic.", "Values are capped at 50 mₑ. A heavier mass is only rough, and the interpolation's noise can make it far too light.", "Coordinates of k are in the reciprocal axes of the conventional cell.", "The remaining notes are on the crystal's structure and ground state.", "In a crystal of molecules, the gap in r²SCAN+rVV10 was typically 35 to 45% narrower than by G₀W₀ in our tests."], "caution": "Some of these results are doubtful; see the notes after them.", "values": {"electron_mass_mₑ": 4.9, "electron_masses_by_direction_mₑ": {"at 3° from a": 1.9, "at 3° from the normal to the ab plane": 15, "along b": 35}, "electron_density_of_states_mass_mₑ": 6.9, "effective_density_of_conduction_states_at_300_K_per_cm3": 4.5e+20, "conduction_bottom_at": "near k = (0, 0.11, 0.33)", "distance_to_the_next_conduction_band_eV": 0.0, "hole_mass_mₑ": 17, "hole_masses_by_direction_mₑ": {"along a": 9.3, "normal to the ab plane": 16, "along b": "over 50"}, "hole_density_of_states_mass_mₑ": 13, "effective_density_of_valence_states_at_300_K_per_cm3": 1.2e+21, "valence_top_at": "zone-boundary point k = (0.5, 0, 0.5)", "distance_to_the_next_valence_band_eV": 0.0}, "structure": {"cell": {"a": 3.816, "b": 12.139, "c": 13.722, "beta": 88.42}, "sites": [["C", "4e", -0.0138, 0.1529, 0.4108], ["C", "4e", 0.0207, 0.5095, 0.2113], ["C", "4e", 0.071, 0.0457, 0.38], ["C", "4e", 0.1895, 0.7236, 0.1499], ["C", "4e", 0.1984, 0.5801, 0.2732], ["C", "4e", 0.2832, 0.6879, 0.2429], ["C", "4e", 0.3065, 0.5436, 0.3685], ["C", "4e", 0.4661, 0.7438, 0.8093], ["H", "4e", 0.044, 0.5725, 0.7631], ["H", "4e", 0.0649, 0.1812, 0.4819], ["H", "4e", 0.2142, -0.0085, 0.4275], ["H", "4e", 0.2542, 0.6934, 0.6267], ["H", "4e", 0.4324, 0.0972, 0.0107], ["H", "4e", 0.4584, 0.1607, 0.7114], ["O", "4e", 0.2576, 0.0512, 0.9007], ["N", "4e", 0.4418, 0.225, 0.1047], ["N", "4e", 0.475, 0.6211, 0.4223]], "relaxed_in": "r²SCAN+rVV10", "starting_structure": "a measured one from the Crystallography Open Database"}, "ground_state": {"method": "r²SCAN+rVV10", "program": "dft", "energy_above_hull_meV_per_atom": 232, "magnetic_order": "none"}, "notes_on_the_results": {"notes": ["Holes, whose edge lies at the zone-boundary point k = (0.5, 0, 0.5): 9.34 mₑ along a, 16.2 normal to the ab plane and 280 along b, with a harmonic mean of 17.4. Their density-of-states mass, with all bands and valleys, is 13.4 mₑ. Two bands meet at the edge, to within 5 meV.", "HSE06 puts the valence top at zone-boundary point k = (0.5, 0.5, 0.5), so the holes' masses may differ from these.", "The remaining notes are on the crystal's structure and ground state.", "Its volume ends 7% smaller than in the measured structure from which it began. The calculation leaves out thermal and zero-point expansion."], "on_the_method": {"known_error": "We have no test on crystals of molecules or on bands as narrow as its electrons' and holes', whose masses depend strongly on the functional, and whose real carriers often hop as small polarons."}}, "run_times": {"this_property": ["r²SCAN+rVV10 single point with band energies, 6 runs (68 atoms, 20 k-points): from 14 s (bands at 2 k-points) to 68 s (bands at 320 k-points) on 16 vCPUs, summing to 3.4 min.", "BoltzTraP2, band interpolation and Boltzmann transport (68 atoms, 14 bands, 161 irreducible k-points): 4 s on 4 vCPUs (AMD EPYC).", "Together these used 54 vCPU-minutes."]}}